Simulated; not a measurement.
{"formula": "LiTa3O8", "space_group": "P2_1/c", "property": "electric field gradients and quadrupole couplings", "method": {"name": "r²SCAN", "program": "dft", "known_error": "In our tests on 74 crystals, 83 quadrupole couplings of various elements lay typically 10% from the measured ones, and within 25% four times in five, though small ones can be far off."}, "notes": ["The gradients are for atoms at rest. Vzz is the tensor's principal value of largest size. A coupling is the size of eQVzz/h, for the isotope's tabulated quadrupole moment Q (Stone, IAEA, INDC(NDS)-0833, 2021). A site's number counts its element's sites in the structure's order.", "Spin–orbit coupling is left out, which can move the gradients at and beside Ta. In our tests it moved some heavy elements' by next to nothing, and Bi's in Bi₂Se₃ by over half.", "The remaining notes are on the crystal's structure and ground state.", "In a wide-gap oxide of Ti, V, Nb, Ta, Mo or W, the gap in r²SCAN is typically 0 to 15% below the measured edge of absorption, by our tests."], "caution": "Some of these results are doubtful; see the notes after them.", "values": {"sites": {"Li": {"Vzz_1e21_V_per_m2": -0.033, "asymmetry": 0.89, "Vzz_axis": "at 38° to its shortest bond (to O)", "isotope": "7Li", "quadrupole_coupling_size_MHz": 0.032, "highest_NQR_line_MHz": 0.018}, "Ta1": {"Vzz_1e21_V_per_m2": 19.1, "asymmetry": 0.1, "isotope": "181Ta", "quadrupole_coupling_size_MHz": 1462, "highest_NQR_line_MHz": 313}, "Ta2": {"Vzz_1e21_V_per_m2": 15.8, "asymmetry": 0.78, "isotope": "181Ta", "quadrupole_coupling_size_MHz": 1213, "highest_NQR_line_MHz": 243}, "Ta3": {"Vzz_1e21_V_per_m2": 16.6, "asymmetry": 0.2, "isotope": "181Ta", "quadrupole_coupling_size_MHz": 1272, "highest_NQR_line_MHz": 271}, "O1": {"Vzz_1e21_V_per_m2": -1.67, "asymmetry": 0.8, "isotope": "17O", "quadrupole_coupling_size_MHz": 1.03, "highest_NQR_line_MHz": 0.283}, "O2": {"Vzz_1e21_V_per_m2": -3.54, "asymmetry": 0.53, "isotope": "17O", "quadrupole_coupling_size_MHz": 2.19, "highest_NQR_line_MHz": 0.626}, "O3": {"Vzz_1e21_V_per_m2": -1.94, "asymmetry": 0.45, "isotope": "17O", "quadrupole_coupling_size_MHz": 1.2, "highest_NQR_line_MHz": 0.347}, "O4": {"Vzz_1e21_V_per_m2": 2.36, "asymmetry": 0.69, "isotope": "17O", "quadrupole_coupling_size_MHz": 1.46, "highest_NQR_line_MHz": 0.406}, "O5": {"Vzz_1e21_V_per_m2": -3.07, "asymmetry": 0.44, "isotope": "17O", "quadrupole_coupling_size_MHz": 1.9, "highest_NQR_line_MHz": 0.551}, "O6": {"Vzz_1e21_V_per_m2": 2.12, "asymmetry": 0.51, "isotope": "17O", "quadrupole_coupling_size_MHz": 1.31, "highest_NQR_line_MHz": 0.376}, "O7": {"Vzz_1e21_V_per_m2": -1.58, "asymmetry": 0.78, "isotope": "17O", "quadrupole_coupling_size_MHz": 0.975, "highest_NQR_line_MHz": 0.268}, "O8": {"Vzz_1e21_V_per_m2": 2.29, "asymmetry": 0.83, "isotope": "17O", "quadrupole_coupling_size_MHz": 1.42, "highest_NQR_line_MHz": 0.385}}}, "structure": {"cell": {"a": 7.463, "b": 5.045, "c": 15.269, "beta": 107.26}, "sites": [["Li", "4e", 0.237, 0.2438, 0.0786], ["Ta", "4e", 0.0105, 0.7405, 0.1627], ["Ta", "4e", 0.2517, 0.7431, 0.4225], ["Ta", "4e", 0.498, 0.7387, 0.1666], ["O", "4e", 0.0005, 0.0634, 0.0983], ["O", "4e", 0.0854, 0.5882, 0.7844], ["O", "4e", 0.1477, 0.0652, 0.4513], ["O", "4e", 0.2345, 0.6003, 0.1545], ["O", "4e", 0.2769, 0.085, 0.8455], ["O", "4e", 0.3544, 0.6059, 0.5392], ["O", "4e", 0.4182, 0.0669, 0.2182], ["O", "4e", 0.4605, 0.5785, 0.8985]], "relaxed_in": "r²SCAN", "starting_structure": "a calculated one from the Materials Cloud three-dimensional crystals database, as copied in the data set Massive Atomic Diversity"}, "ground_state": {"method": "r²SCAN", "program": "dft", "energy_above_hull_meV_per_atom": 0, "magnetic_order": "none"}, "notes_on_the_results": {"notes": ["Where the asymmetry is near 1, Vzz's sign and axis say little."]}, "run_times": {"this_property": ["r²SCAN single point with electric field gradients (48 atoms, 80 k-points): 20 s on 16 vCPUs (AMD EPYC)."]}}